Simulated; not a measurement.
{"formula": "CeSe4Cl6", "space_group": "P-1", "property": "Bader charges", "method": {"name": "r²SCAN+rVV10, with Bader's analysis of the density", "program": "our DFT code", "known_error": "In our tests on over 100 crystals, our DFT code's and VASP's mean charges of an element differed by 0.01 e in the median, and by about 0.3 e at most, in perchlorates, where our DFT code's match a calculation with all the electrons."}, "notes": ["A Bader charge is not an oxidation state: in a salt it's usually smaller, and in an alloy it also counts how the atoms share the space.", "Our own script averages the atoms' charges, and gives any maximum of the density on a bond between two like atoms of a non-metal or metalloid to those atoms."], "caution": "The crystal's structure or ground state is in some doubt; see the notes after the results.", "values": {"mean_charges_e": {"Ce": 2.2, "Se": 0.34, "Cl": -0.59}, "mean_basin_volumes_Å3": {"Ce": 17.5, "Se": 26.1, "Cl": 32.3}}, "structure": {"cell": {"a": 7.242, "b": 7.302, "c": 8.103, "alpha": 60.79, "beta": 83, "gamma": 60.57}, "sites": [["Ce", "1a", 0, 0, 0], ["Se", "2i", 0.3409, 0.239, 0.3036], ["Se", "2i", 0.3776, 0.8613, 0.5039], ["Cl", "2i", 0.0264, 0.7824, 0.8068], ["Cl", "2i", 0.1301, 0.268, 0.7338], ["Cl", "2i", 0.4082, 0.6696, 0.1571]], "relaxed_in": "r²SCAN+rVV10", "starting_structure": "a calculated one from the Alexandria database"}, "ground_state": {"method": "r²SCAN+rVV10", "program": "our DFT code", "energy_above_hull_meV_per_atom": 30, "magnetic_order": "none"}, "notes_on_the_results": {"notes": ["The remaining notes are on the crystal's structure and ground state.", "The crystal's relaxation moved far from the starting structure.", "In our tests on crystals of molecules, so narrow a gap in r²SCAN+rVV10 was typically 25 to 40% narrower than HSE06's, which may itself be too narrow."]}, "run_times": {"this_property": ["Our DFT code, r²SCAN+rVV10 single point with Bader charges (11 atoms, 5×5×5 k-mesh): 36 s on 16 vCPUs (Intel Xeon)."]}}